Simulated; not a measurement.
{"formula": "YbPd2Al3", "space_group": "P6/mmm", "property": "relaxed structure and formation energy", "method": {"name": "r²SCAN", "program": "dft", "known_error": "On alloys and other crystals with few anions or none in our tests, it missed measured formation enthalpies by 0.05 eV per atom and volumes by 1.5% on average. Its competing phases and elements may have used any of our builds. Put on one zero, their energies agreed within 0.13 meV per atom in nine of ten, but about one magnetic run in fifty ended in another state."}, "notes": ["A learned potential took the relaxation's first steps, and DFT finished it. No distortion of lower symmetry was looked for, except any that an order of spins or orbitals brings, so the crystal may be unstable against one.", "The values with spin–orbit coupling rest on a further run, with no atom moved and the spins started along c. All the others leave it out.", "The hull is built from a list of measured and predicted phases of these elements, in the same method. Most of those were relaxed by a learned potential and then loosely by DFT, which in a few left the potential's cell as it was.", "In our tests the cohesive energies of 22 transition metals missed by 0.4 eV per atom on average, and a compound carries its elements' errors in proportion.", "A label such as Yb1 counts that element's sites, in the structure's order.", "The formation energy is relative to fcc Yb, fcc Pd (ferromagnetic in r²SCAN, unlike the real metal; the moments lower that metal by about 10 meV per Pd atom) and fcc Al.", "r²SCAN binds trivalent Yb too weakly, by about 0.6 eV for each Yb atom beyond its usual error, and divalent YbCl₂ by 0.4, in our tests against measurement. It also puts Yb's filled 4f levels too high, which narrows the gap of a compound of divalent Yb or closes it."], "caution": "Some of these results are doubtful; see the notes after them.", "structure": {"cell": {"a": 9.295, "c": 4.237}, "sites": [["Yb", "1a", 0, 0, 0], ["Yb", "2d", "1/3", "2/3", 0.5], ["Pd", "6l", 0.184, 0.368, 0], ["Al", "3f", 0.5, 0, 0], ["Al", "6k", 0.3042, 0, 0.5]], "relaxed_in": "r²SCAN", "before_relaxation": {"source": "a measured one from the Crystallography Open Database", "space_group": "P6/mmm", "cell": {"a": 9.296, "c": 4.202}, "sites": [["Yb", "1a", 0, 0, 0], ["Yb", "2d", "1/3", "2/3", 0.5], ["Pd", "6l", 0.186, 0.372, 0], ["Al", "3f", 0.5, 0, 0], ["Al", "6k", 0.3044, 0, 0.5]]}}, "values": {"formation_energy_eV_per_atom": -0.842, "energy_above_hull_meV_per_atom": 0, "cohesive_energy_eV_per_atom": 4.34, "band_gap_eV": 0.0, "states_at_fermi_level_per_eV_per_atom": null, "unenhanced_sommerfeld_coefficient_mJ_per_K2_per_mol_of_atoms": null, "density_g_per_cm3": 7.34, "volume_Å3_per_atom": 17.61, "magnetic_order": "antiferromagnetic", "kind_of_order_is_decided_in_this_method": false, "net_moment_μB_per_formula_unit": 0.0, "formation_energy_with_spin_orbit_eV_per_atom": -0.85, "band_gap_with_spin_orbit_eV": 0.0, "states_at_fermi_level_with_spin_orbit_per_eV_per_atom": null, "dimensions_of_bonding": 3, "is_polar": false, "nearest_neighbours_Å": {"Pd–Al": 2.56, "Yb–Pd": 2.96}, "neighbours": {"Yb1": "6 Pd at 2.96 Å and 12 Al at 3.53 Å", "Yb2": "6 Pd at 3.20 Å and 12 Al (6 at 3.24 and 6 at 3.42 Å)", "Pd": "6 Al (2 at 2.56 and 4 at 2.60 Å), 2 Pd at 2.96 Å and 3 Yb (1 at 2.96 and 2 at 3.20 Å)", "Al1": "4 Pd at 2.56 Å, 4 Al at 2.79 Å and 4 Yb at 3.42 Å", "Al2": "4 Pd at 2.60 Å, 4 Al (2 at 2.79 and 2 at 2.83 Å) and 4 Yb (2 at 3.24 and 2 at 3.53 Å)"}, "lowest_mixture_of_other_formulas": [{"formula": "Yb2Pd3Al9", "space_group": "Cmcm", "share_of_atoms": 0.389, "formation_energy_eV_per_atom": -0.72, "structure_is_by_analogy": true}, {"formula": "YbPdAl", "space_group": "Pnma", "share_of_atoms": 0.333, "formation_energy_eV_per_atom": -0.853, "structure_is_from": "the Materials Project"}, {"formula": "PdAl", "space_group": "P2_13", "share_of_atoms": 0.278, "formation_energy_eV_per_atom": -0.926, "structure_is_from": "the Materials Project"}], "energy_above_that_mixture_meV_per_atom": -21}, "measured": ["Measured at 300 K: a = 9.296 Å and c = 4.202 Å (source paper unknown; COD 1552439). The relaxed volume is 0.8% larger. In the measured cell, the relaxed fractional coordinates put every atom within 0.04 Å of its measured place.", "Measured: volume 17.47 Å³/atom (300 K, diffraction).", "Measured: volume 17.38 Å³/atom (140 K, diffraction)."], "notes_on_the_results": {"notes": ["Another structure of this formula, in space group P6/mmm too but with its atoms arranged differently, lies 30 meV per atom above the crystal.", "The relaxed crystal is itself among the listed phases, and the Materials Project or the COD lists a sample in its space group.", "The magnetic order is undecided, since the lowest states are too close to rank with confidence. DFT often gives a metal weak moments that the real one lacks, so this one's may not be real.", "Spin–orbit coupling takes its largest spin moment from 0.29 to 0.20 μB.", "No value is given for the states at the Fermi level or the Sommerfeld coefficient, since the states vary too steeply with energy there for an average to describe them."]}, "run_times": {"relaxation_and_ground_state": ["r²SCAN single point, 4 runs (18 atoms, spin-polarised): from 92 s to 16 min (both of those: 144 k-points, light settings) on 4 vCPUs (AMD EPYC), summing to 27 min.", "r²SCAN single point, 8 runs (spin-polarised): from 36 s (18 atoms, 160 k-points, light settings) to 18 min (36 atoms, 80 k-points, light settings) on 16 vCPUs (AMD EPYC), summing to 48 min.", "r²SCAN single point (36 atoms, 216 k-points, spin-polarised): 68 min on 32 vCPUs (Intel Xeon).", "r²SCAN relaxation, 2 runs (18 atoms, spin-polarised): 3.3 min (144 k-points, 5 steps) and 7.0 min (324 k-points, 4 steps) on 16 vCPUs (AMD EPYC).", "r²SCAN single point (18 atoms, 144 k-points, light settings): 13 s on 4 vCPUs (AMD EPYC).", "r²SCAN single point, 2 runs (36 atoms, spin-polarised): 2.3 min (80 k-points, light settings) and 4.1 min (216 k-points) on 16 vCPUs (AMD EPYC).", "r²SCAN single point, with its SCF unconverged (36 atoms, 216 k-points, spin-polarised): 17 min on 16 vCPUs (AMD EPYC).", "r²SCAN single point with band energies, with its SCF unconverged, 2 runs (36 atoms, 216 k-points, bands at 115 k-points, spin-polarised): 10 to 21 min each on 16 vCPUs (AMD EPYC).", "r²SCAN single point with band energies (36 atoms, 216 k-points, bands at 115 k-points, spin-polarised): 98 min on 32 vCPUs (AMD EPYC).", "r²SCAN single point with density of states (36 atoms, 32 k-points, 256-point k-mesh for the density of states, spin-polarised): 15 min on 16 vCPUs (AMD EPYC).", "r²SCAN+SOC single point with density of states, with its SCF unconverged (36 atoms, 32 k-points, 256-point k-mesh for the density of states): 29 min on 16 vCPUs (AMD EPYC).", "r²SCAN+SOC single point with density of states (36 atoms, 32 k-points, 256-point k-mesh for the density of states): 79 min on 32 vCPUs (AMD EPYC).", "Together these used 174 vCPU-hours."]}}